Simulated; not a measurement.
{"formula": "Dy4Si2O7S3", "space_group": "I4_1/amd", "property": "band gap", "method": {"name": "HSE06, without phonons or spin–orbit coupling", "program": "our DFT code", "known_error": "In our tests on six semiconductors with 4f electrons in the core, HSE06's gap was narrower than the measured one, mostly an edge of absorption, by 0.35 eV on average and by up to 0.6."}, "notes": ["Real 4f levels can lie within the gap, and absorb light below it.", "The remaining notes are on the crystal's structure and ground state.", "Dy is calculated as trivalent, with its 4f electrons held in the core, so their moment and levels are left out. Its PAW file is pslibrary's, regenerated with an added f projector that was set by agreement with VASP."], "values": {"band_gap_eV": 3.61, "gap_type": "direct", "valence_top_at": "Γ", "conduction_bottom_at": "Γ", "least_direct_gap_eV": 3.61}, "structure": {"origin_choice": 2, "cell": {"a": 11.644, "c": 13.615}, "sites": [["Dy", "16g", 0.1722, 0.4222, 0.875], ["Dy", "16h", 0, 0.0134, 0.3408], ["Si", "16h", 0, 0.1247, 0.0961], ["O", "8e", 0, 0.25, 0.1484], ["O", "16h", 0, 0.0173, 0.1738], ["O", "32i", 0.1228, 0.1087, 0.0416], ["S", "4a", 0, 0.75, 0.125], ["S", "4b", 0, 0.25, 0.375], ["S", "16f", 0.3535, 0, 0]], "relaxed_in": "r²SCAN", "starting_structure": "a measured one from the Crystallography Open Database"}, "ground_state": {"method": "r²SCAN", "program": "our DFT code", "energy_above_hull_meV_per_atom": 0, "band_gap_eV": 3.06, "magnetic_order_without_4f_moments": "none"}, "run_times": {"this_property": ["Our DFT code, HSE06 single point with band energies (64 atoms, 2×2×2 k-mesh, bands at 2 k-points): 4.5 min on 32 vCPUs (AMD EPYC)."]}}